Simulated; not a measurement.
{"step": "CHNH* → CNH* + H*", "face": "tetragonal MoSi₂(112)", "about": "Part of a network of reactions for the thermal atomic layer deposition of MoSi2 on itself. The slab was cut from the crystal at rev-vdW-DF2's lattice (a = 3.215, c = 7.867 Å), and is 8.3 Å thick, with its lowest 57% of atoms held and Si outermost. In rev-vdW-DF2 it had the lowest surface energy of 19 endings of 9 low-index faces that aren't polar, each in its smallest cell, at chemical potentials midway between those of the film's equilibria with its two neighbouring solids. In rev-vdW-DF2's tests of this slab with Cl, CO and an adatom, a finer k-mesh than the energies' moved an energy of adsorption by up to 0.02 eV (1.8%), a wider cell (where the site was the same) by 0.03 eV (2.3%), and more held layers by 0.09 eV (7.4%), where the percentages are of those energies' mean size. Its outer atoms shift off their symmetric places, in patterns that lie within 0.02 eV a cell of one another. The film is taken to be this form of the crystal, though it may grow in another, or be amorphous.", "method": "Plane-wave PAW DFT in our DFT code. rev-vdW-DF2 made the structures and vibrations, from starts that learned potentials proposed, and r²SCAN+rVV10, optB88-vdW and RPBE are single points on those structures. optB88-vdW is close kin to rev-vdW-DF2, so their agreement shows little, and RPBE has no dispersion, so it binds large fragments too weakly. A star marks what is adsorbed. Each fragment is alone in its cell on a clean face, where a film that grows is crowded and rough. Energies are electronic, with no zero-point energy unless they say so. The slab is Mo24Si60, with its lowest 48 atoms held, in a cell of 1.24 nm² by 25 Å, with a dipole correction. Its k-mesh is 2×2 shifted for structures and 3×3 for energies, which are extrapolated from a Gaussian smearing of 0.2 eV. Each energy had a search for lower electronic states. rev-vdW-DF2's also tested for a magnet, and the other methods have spin only where it found one. Wavenumbers are with the slab held still, so by the reduced mass the stretch of a bond to one of its atoms is too low, by up to about half where that atom is much the lighter. Reactants and products are each at their lowest found, and apart, from runs that aren't among those timed here. Atoms count as bonded within 1.22 times the sum of their covalent radii plus 0.1 Å, and hollows of different stacking aren't told apart.", "search": "The learned potential PET-MAD began 18 scans and 40 guesses with the bonds half made, and refined the lowest, which it also tried at 24 other places. Another learned potential climbed from 32 copies of the lowest tops. DFT tried 1 of the lowest paths, and a lower one may exist. Moves between sites and conformers are taken to be faster than the step. One calculator jumped between all these structures, which is the likely cause of any warning on its trajectory's energy.", "known_errors": ["Against 15 barriers of small molecules on Ru, Rh, Ir and NiAl, derived from measurements (three are those of functionals that match molecular beams, one of them RPBE), the mean absolute error was 0.41 eV (46% of the mean size) in rev-vdW-DF2, 0.50 (55%) in r²SCAN+rVV10, 0.35 (39%) in optB88-vdW and 0.16 (18%) in RPBE. On average rev-vdW-DF2 put the 7 from the gas 0.56 eV (77%) too low, the 5 splittings on the surface 0.29 eV (31%) too low and the 3 recombinations 0.28 eV (22%) too high. In rev-vdW-DF2, 29 differences between them of over 0.2 eV (0.87 on average) were 58% off, and 86% had the right sign. So rev-vdW-DF2 missed our pass mark (0.2 eV and 25%, with differences under 50% off and 85% right in sign). RPBE met it. Trends between faces are barely tested. No measured case had a halogen, a precursor or a large ligand, or was on Mo or a silicide.", "A random 162 steps were searched again on PET-MAD alone, about three times as hard and from another seed. In rev-vdW-DF2 its top was over 0.1 eV lower (about 14% of a typical barrier) in 24, and that much higher in 11. Only 10 of the lower ones were converged saddles that lead to the products, and those were at most 0.5 eV lower.", "As a test of the program alone, VASP made r²SCAN+rVV10 single points on the same structures for 1099 steps of smaller fragments without spin. Its barriers differed from our DFT code's by a mean 0.004 eV (0.6% of their mean size), and by at most 0.03."], "outcome": "The top is a saddle that was converged on DFT's forces, with a negative curvature along its mode. DFT relaxations from its two sides gave the structures before and after it. Those could stop at 0.05 eV/Å, so either may be a shelf and no true minimum.", "top_above_the_reactants_eV": {"rev-vdW-DF2": 1.08, "r²SCAN+rVV10": 1.19, "optB88-vdW": 1.12, "RPBE": 1.09, "range": "0.11 eV, 10% of their mean size (0.11 eV without RPBE)"}, "reaction_energy_eV": {"rev-vdW-DF2": -0.09, "r²SCAN+rVV10": -0.14, "optB88-vdW": -0.11, "RPBE": -0.02, "range": "0.12 eV, of values near zero (0.05 eV without RPBE)", "signs": "too near zero to tell"}, "rates": {"about": "By transition-state theory, at kT/h over the highest in free energy of the top and the two sides, with no tunnelling, diffusion or count of equivalent paths. Where two fragments meet, a constant is per site, and is to be multiplied by both coverages. The adsorbate's atoms vibrate harmonically on a rigid slab, with imaginary modes and those under 50 cm⁻¹ raised to that, which understates the entropy of what is loosely bound.", "°C": [200, 300, 400], "forward": {"rev-vdW-DF2_zero_point_change_to_the_top_eV": -0.14, "rev-vdW-DF2_prefactor_over_the_top_at_300_°C_per_s": "6.9e+12", "log10_rate_constant_per_s": {"rev-vdW-DF2": [2.8, 4.6, 5.8], "r²SCAN+rVV10": [1.6, 3.6, 5.1], "optB88-vdW": [2.4, 4.3, 5.6], "RPBE": [2.7, 4.5, 5.8], "range": [1.2, 1.0, 0.7], "range_without_RPBE": [1.2, 1.0, 0.7]}}, "backward": {"rev-vdW-DF2_zero_point_change_to_the_top_eV": -0.07, "rev-vdW-DF2_prefactor_over_the_top_at_300_°C_per_s": "1.2e+13", "log10_rate_constant_per_s": {"rev-vdW-DF2": [1.3, 3.4, 4.9], "r²SCAN+rVV10": [-0.4, 2.0, 3.7], "optB88-vdW": [0.8, 3.0, 4.5], "RPBE": [1.9, 3.9, 5.3], "range": [2.3, 1.9, 1.6], "range_without_RPBE": [1.7, 1.4, 1.2]}}}, "in_rev-vdW-DF2": {"apart": {"CHNH*": "C to 1 Mo and 1 Si; N to 1 Si", "CNH*": "C to 1 Mo and 2 Si; N to 1 Mo and 1 Si", "H*": "H to 1 Si"}, "along_the_path": {"before": {"eV_against_the_top_on_the_structures_mesh": -1.07, "parting_C1–H2_Å": 1.1, "bonded": "C to 1 Mo and 1 Si; N to 1 Si"}, "top": {"eV_against_the_top_on_the_structures_mesh": 0.0, "parting_C1–H2_Å": 1.69, "bonded": "C to 1 Mo and 2 Si; H to 1 Mo and 1 Si; N to 1 Si"}, "after": {"eV_against_the_top_on_the_structures_mesh": -0.16, "parting_C1–H2_Å": 2.43, "bonded": "C to 1 Mo and 2 Si; H to 1 Mo and 1 Si; N to 1 Si"}}, "at_the_top": {"bonds_to_the_slab_Å": {"C1–Si(s)": [1.84, 2.17], "C1–Mo(s)": [2.13], "H2–Mo(s)": [1.82], "H2–Si(s)": [1.89], "N3–Si(s)": [1.82]}, "own_bonds_Å": {"C1–N3": 1.37, "N3–H4": 1.03}, "bader_charge_e": -1.79, "bader_charges_e": {"C1": -0.64, "H2": -0.16, "N3": -1.36, "H4": 0.38}, "work_function_eV": {"clean": 4.58, "with_it": 4.42}, "d_band_centre_of_the_bonded_atoms_when_clean_eV": -0.28, "largest_move_of_a_slab_atom_Å": 0.47, "wavenumbers_cm-1": "774i 242 348 452 482 530 586 712 1171 1221 1502 3362", "structure_Å": "C1 0.00 0.00 0.53; H2 -0.53 -1.60 0.61; N3 0.94 0.13 1.52; H4 0.88 0.96 2.12; Mo(s) 0.02 -1.36 -1.10; Si(s) -0.99 1.23 -0.42; Si(s) 2.14 -0.02 0.16; Si(s) -1.71 -3.03 0.23"}}, "run_times": ["a search for a fragment's poses with the learned potential PET-MAD (88 atoms): 226 s on 16 vCPUs (AMD EPYC).", "a search for a step's saddles with the learned potential PET-MAD (88 atoms): 754 s on 16 vCPUs (AMD EPYC).", "rev-vdW-DF2 search for a saddle and its ends in our DFT code, with the learned potential PET-MAD choosing the steps (88 atoms): 548 s on 16 vCPUs (AMD EPYC).", "rev-vdW-DF2 relaxation of a slab in our DFT code (84 atoms): 23 s on 16 vCPUs (AMD EPYC).", "rev-vdW-DF2 single point on a slab in our DFT code, with a search for lower electronic states, 3 runs (84 to 88 atoms): 16 to 258 s each on 16 vCPUs (AMD EPYC).", "r²SCAN+rVV10 single point on a slab in our DFT code, with a search for lower electronic states, 2 runs (84 to 88 atoms): 92 to 159 s each on 16 vCPUs (AMD EPYC).", "optB88-vdW single point on a slab in our DFT code, with a search for lower electronic states, 2 runs (84 to 88 atoms): 29 to 52 s each on 16 vCPUs (AMD EPYC).", "RPBE single point on a slab in our DFT code, with a search for lower electronic states, 2 runs (84 to 88 atoms): 40 to 41 s each on 16 vCPUs (AMD EPYC).", "searches for saddles and their ends with a learned potential, and not DFT (88 atoms): 28 s on one shared H100.", "rev-vdW-DF2 force constants of an adsorbate by finite differences in our DFT code (88 atoms): 389 s on 16 vCPUs (AMD EPYC)."]}